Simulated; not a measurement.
{"material": "amorphous Ge₄₀Sb₂₉Se₃₁", "nominal_atomic_percent": {"Ge": 40.0, "Sb": 29.0, "Se": 31.0}, "how_its_cells_were_made": "A learned potential (a NEP) cooled 6 melts of about 100 atoms (starting temperature 1200 K) at 0.7 K/ps, under 0.3 GPa, and another, PET-MAD, annealed them. VASP, in r²SCAN+rVV10 without spin, then relaxed each glass's atoms and volume at 0 K. The melts were cooled under a load, which was chosen to bring six trial glasses near their measured densities. So fast a quench leaves more disorder than a real glass has, and the composition may really crystallise or unmix.", "cells": 6, "density": {"method": "The volume that VASP's r²SCAN+rVV10 gave after the learned potential's quench.", "known_error": "It was about 4% under the measured density in 32 chalcogenide glasses and films.", "g_per_cm3": 5.33}, "thermal_conductivity": {"method": "Calculated by the harmonic theory of Allen and Feldman, in r²SCAN+rVV10 without spin, by our plane-wave PAW DFT code. That relaxed each cell's atoms again at its volume, to 0.003 eV/Å, and found its force constants by perturbation theory, at 300 eV and Γ. They were interpolated to 4×4×4 wavevectors, with the long-ranged forces of the Born charges. Those forces are left out in cells 1, 2, 3, 4 and 6, where the filled and empty levels at that k-point, which may be a defect's, lie within 0.5 eV, and the levels there are smeared by 0.05 eV. A mode's diffusivity sums its couplings to the others by the heat flux, and we gave that sum's delta function a Gaussian's standard deviation of 0.38 to 0.42 meV, which is four spacings of the lower half of the modes. The modes have Bose–Einstein statistics, and the structure is frozen at every temperature. Anharmonicity, the long free paths of sound waves, any electrons' heat and a film's interfaces are left out.", "known_error": "It usually reads low, and it failed its check on changes. For about 35 chalcogenide glasses and films at room temperature, it gave a median of about 0.75 of the measured value, and 0.6 to 1.15 for eight in ten. Most bulk selenides read about 0.7, as did Ge₂Sb₂Te₅, the best-measured film, while one laboratory's films and two Te-rich glasses mostly read high. It followed the changes among bulk Ge–Ga–Se glasses, but among like tellurides it did worse than assuming none. Other temperatures are unchecked, and many such glasses soften or crystallise below 600 K.", "numerical_tests": "In tests on about ten chalcogenide cells, another k-point moved the value at 300 K by up to 4%, and the recommended 500 eV by about 1% at most. Leaving out the Born charges' forces lowered it by 2 to 6%. VASP's force constants, with our own sum, gave 7% more in one cell. Twice the atoms moved GeSe₂'s by −1 ± 3%.", "cautions": ["Some of these results are doubtful; see the notes after them."], "at_300_k_w_per_m_k": 0.184, "its_standard_error_over_the_cells": 0.002, "by_cell_at_300_k_w_per_m_k": {"1": 0.184, "2": 0.19, "3": 0.182, "4": 0.177, "5": 0.185, "6": 0.185}, "thermal_diffusivity_at_300_k_mm2_per_s": 0.129, "by_temperature_w_per_m_k": {"100 K": 0.167, "150 K": 0.177, "200 K": 0.181, "250 K": 0.183, "300 K": 0.184, "400 K": 0.185, "500 K": 0.186, "600 K": 0.186}, "notes_on_the_results": {"cautions": ["In cell 5, some interpolated modes away from Γ are imaginary, and are left out."]}}, "minimum_thermal_conductivity": {"method": "Cahill and Pohl's formula, for comparison, with the speeds of sound from Voigt's averages of VASP's r²SCAN+rVV10 elastic constants. For those a learned potential proposed how the ions follow a strain.", "known_error": "It reads high. For about 35 chalcogenides, the value at 300 K was a median 1.3 times the measured one, and 1.1 to 2.1 for eight in ten. Such cells' Young's moduli average about 14% under the measured ones, so the speeds are probably a little low.", "longitudinal_and_transverse_speeds_km_per_s": [2.97, 1.67], "at_300_k_w_per_m_k": 0.37, "at_high_temperature_w_per_m_k": 0.38}, "thermodynamics": {"method": "Our harmonic sums over the same r²SCAN+rVV10 modes of our DFT code, at constant volume.", "known_error": "They weren't checked against measurements. They leave out anharmonicity, expansion, the glass transition and the configurational entropy.", "heat_capacity_j_per_g_k": {"100 K": 0.202, "150 K": 0.238, "200 K": 0.255, "250 K": 0.264, "300 K": 0.269, "400 K": 0.274, "500 K": 0.276, "600 K": 0.278}, "vibrational_entropy_at_300_k_j_per_k_and_mole_of_atoms": 41.2, "zero_point_energy_mev_per_atom": 25.1}, "vibrations": {"method": "Our sums over the same harmonic r²SCAN+rVV10 modes and Allen–Feldman diffusivities of our DFT code, with the cells pooled. A participation ratio is 1 where all atoms share a mode's energy equally.", "known_error": "They weren't checked against measurements. In four cells of various glasses, VASP's wavenumbers agreed within about 5 cm⁻¹ (root mean square). So small a cell describes the lowest band poorly, and overstates a localised mode's participation ratio.", "columns": ["per cent of the modes", "their mean diffusivity in mm²/s", "per cent of the conductivity at 300 K", "their mean participation ratio at Γ", "per cent of the infrared intensity at Γ, by the Born charges of cell 5"], "by_wavenumber_per_cm": {"0 to 20": [1.1, 0.843, 7.2, 0.22, 1.0], "20 to 40": [6.7, 0.356, 19.2, 0.43, 1.9], "40 to 60": [11.4, 0.253, 23.4, 0.48, 5.2], "60 to 80": [13.0, 0.202, 21.1, 0.49, 7.1], "80 to 100": [11.0, 0.145, 12.8, 0.45, 6.6], "100 to 120": [6.4, 0.093, 4.7, 0.35, 6.2], "120 to 140": [5.6, 0.061, 2.7, 0.24, 9.3], "140 to 160": [6.9, 0.044, 2.4, 0.21, 12.5], "160 to 180": [6.5, 0.039, 1.9, 0.2, 12.0], "180 to 200": [5.6, 0.025, 1.1, 0.14, 9.5], "200 to 220": [7.4, 0.024, 1.3, 0.14, 13.0], "220 to 240": [6.5, 0.019, 0.9, 0.13, 5.6], "240 to 260": [6.0, 0.018, 0.8, 0.12, 5.2], "260 to 280": [4.5, 0.011, 0.3, 0.08, 3.0], "280 to 300": [1.3, 0.003, 0.0, 0.04, 1.5], "300 to 320": [0.1, 0.0, 0.0, 0.03, 0.4]}}, "run_times": ["r²SCAN+rVV10 relaxation, perturbation theory and Allen–Feldman sums in our DFT code, 5 runs (97 to 103 atoms): 772 to 1,193 s each on 16 vCPUs (AMD EPYC).", "r²SCAN+rVV10 relaxation, perturbation theory with a field and Allen–Feldman sums in our DFT code (97 atoms): 1,001 s on 16 vCPUs (AMD EPYC)."]}